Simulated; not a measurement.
{"material": "amorphous Al₀.₉La₀.₁O₁.₅ on monolayer MoS₂", "family": "amorphous insulators on monolayer channels", "design": {"channel": "MoS2", "host": "Al", "guest": "La", "share": 0.1, "nitrogen": 0}, "what": "one periodic stack of amorphous Al₀.₉La₀.₁O₁.₅ and monolayer MoS₂, with two interfaces", "formula": "Al47La5Mo12H8O82S24", "method": "A stack is periodic, with one perfect trigonal prismatic sheet of 12 formula units between the two faces of a film of the insulator. The film was melted and quenched alone by the learned potential PET-MAD, with every mass set to 25 u, and four hydrogens on each face, which extra anions balance (two H₂O in an oxide). Restraints kept it within 21 Å, the anions apart, and each hydrogen on an anion near its face. That potential, with D3's dispersion, laid the sheet on the film and set the stack's height. Then r²SCAN+rVV10 relaxed its atoms for up to about eight steps at Γ, and r²SCAN at one other k-point lined up the sheet and the film's middle by the potentials at their atoms. The insulator's edges are medians over 6 cells of the glass alone, which PET-MAD quenched and r²SCAN relaxed. They are from PBE0 with 1/ε∞ of exact exchange, in one snapshot of PET-MAD's zero-point and 300 K vibrations. The sheet is cut from the 2H crystal, as r²SCAN+rVV10 relaxes that. Its edges are the free sheet's in HSE06, each moved as spin–orbit coupling moves r²SCAN's. The code is our DFT code, but for the crystal, the spin–orbit shifts and the glass's ε∞, which are VASP's.", "check_against_measurements": {"summary": "This method failed its check, against 20 barriers for holes by photoemission on MoS₂ and WS₂ of one or more layers. A change of insulator was 1.31 eV off (root mean square), where 0.5 was allowed and predicting no change gives 1.28. The values were 1.0 eV off, and the worst, one each of TiO₂ and ZnO, 2.5 eV. Three changes of channel on silica were 0.95 eV off, against 0.57. Six conduction edges by internal photoemission were from 0.4 eV too low to 1.4 eV too high. These figures are from before hydrogen was tethered to the anions in the melt. The channel's gap, which the barrier for electrons subtracts, is unchecked, as are the density, the permittivity and the bonds.", "properties": {}}, "caveats": ["The barriers rest on the dipoles of the film's faces, which the potential and the assumed amount of hydrogen set, and the standard errors leave that out. The potential feels no long-range field, and nothing keeps a film unpolarised. So a stack's barriers are for the film's middle, between faces whose own can differ by 2 eV. An insulator that is grown on a sheet may meet it quite differently, and its screening of the sheet's gap isn't included.", "A stack has a gap if r²SCAN gives it over 0.3 eV at its one k-point. The others are averaged in, and the mean is unsound if they are the majority.", "By our own rule, a cell is partly crystallised if its cations' strongest Bragg peak is over half a perfect crystal's. Glassy ones have 0.15 to 0.4 of it, and some lie between.", "The hybrid's gaps of these glasses can miss those of real films by about 2 eV either way. Silica's is 9.9 eV against a measured 8.9 (Afanas'ev and Stesmans, 2000).", "The quick quench leaves defects in some films, such as molecules of water, or silicon with under four anions."], "against_photoemission": "This very pair wasn't compared. In the check's Al₂O₃ on monolayer MoS₂, the insulator's conduction edge over the channel's valence edge is 0.31 eV above one group's measured value, and the barrier for holes is 0.61 eV below one group's measured value. In the check's Al₂O₃ on multilayer MoS₂, the barrier for holes is within 0.1 eV of the median of 2 series of measurements (whose values span 0.0 eV). This design may miss by another amount.", "this_stack": {"electron_barrier_ev": 2.22, "hole_barrier_ev": 2.758, "r2scan_gap_at_one_k_point_ev": 2.125}, "mean_of_all_stacks": {"electron_barrier_ev": 2.324, "hole_barrier_ev": 2.651, "percent_with_a_gap": 100.0}, "partly_crystallised": false, "strongest_bragg_peak_of_the_cations": 0.201, "closest_pair_across_without_hydrogen": {"atoms": "S–O", "angstrom": 2.97}, "hydrogens_on_no_anion": 0, "oxygens_with_two_or_more_hydrogens": 2, "quench_ps": 13.8, "structure_from_learned_potential": {"lattice_angstrom": [[11.0, 0.0, 0.0], [-5.5, 9.526, 0.0], [0.0, 0.0, 26.715]], "sites_fractional": [["Mo", 0.1725, 0.6736, 0.0606], ["S", 0.842, 0.3418, 0.0016], ["S", 0.8399, 0.3406, 0.1183], ["Mo", 0.3393, 0.0076, 0.0598], ["S", 0.0076, 0.6749, 0.0023], ["S", 0.0063, 0.6743, 0.1187], ["Mo", 0.1725, 0.1739, 0.0603], ["S", 0.8402, 0.8418, 0.0029], ["S", 0.8399, 0.8414, 0.1188], ["Mo", 0.3396, 0.5075, 0.0604], ["S", 0.0063, 0.1742, 0.0023], ["S", 0.0069, 0.1748, 0.1188], ["Mo", 0.5075, 0.8419, 0.0602], ["S", 0.1736, 0.508, 0.0024], ["S", 0.1734, 0.5075, 0.1188], ["Mo", 0.5071, 0.3412, 0.0592], ["S", 0.1722, 0.0075, 0.002], ["S", 0.173, 0.008, 0.1184], ["Mo", 0.6734, 0.6745, 0.0605], ["S", 0.3387, 0.3408, 0.0019], ["S", 0.3408, 0.3408, 0.1181], ["Mo", 0.8399, 0.0085, 0.0608], ["S", 0.5066, 0.674, 0.0024], ["S", 0.5066, 0.6751, 0.1186], ["Mo", 0.675, 0.1748, 0.0593], ["S", 0.3387, 0.8401, 0.0024], ["S", 0.3402, 0.8411, 0.1181], ["Mo", 0.8414, 0.5075, 0.06], ["S", 0.5068, 0.1738, 0.001], ["S", 0.5089, 0.1758, 0.1165], ["Mo", 0.0068, 0.8408, 0.0605], ["S", 0.6749, 0.5088, 0.0018], ["S", 0.6741, 0.5071, 0.1177], ["Mo", 0.007, 0.3411, 0.0604], ["S", 0.6745, 0.0077, 0.002], ["S", 0.6734, 0.0096, 0.1185], ["O", 0.8015, 0.7695, 0.2914], ["O", 0.8215, 0.1234, 0.7674], ["O", 0.1543, 0.2661, 0.7398], ["O", 0.6487, 0.85, 0.8188], ["O", 0.4108, 0.2186, 0.8074], ["O", 0.8146, 0.3836, 0.3333], ["O", 0.0109, 0.2363, 0.4905], ["Al", 0.3622, 0.4296, 0.5972], ["Al", 0.215, 0.8197, 0.4087], ["O", 0.6754, 0.8979, 0.2337], ["Al", 0.4567, 0.5582, 0.3483], ["O", 0.6909, 0.3793, 0.5417], ["Al", 0.9794, 0.2181, 0.7299], ["Al", 0.6554, 0.6824, 0.6065], ["Al", 0.3244, 0.6602, 0.43], ["La", 0.6534, 0.7757, 0.466], ["O", 0.7703, 0.958, 0.5271], ["O", 0.7386, 0.6574, 0.5574], ["O", 0.3213, 0.107, 0.6777], ["O", 0.6702, 0.546, 0.7723], ["Al", 0.9706, 0.8842, 0.4311], ["O", 0.4911, 0.0372, 0.4813], ["Al", 0.0627, 0.5408, 0.6071], ["O", 0.7402, 0.4552, 0.4261], ["O", 0.3044, 0.751, 0.3762], ["O", 0.578, 0.5011, 0.3586], ["Al", 0.646, 0.7471, 0.2618], ["O", 0.301, 0.3971, 0.3346], ["Al", 0.8396, 0.5384, 0.778], ["O", 0.4145, 0.1209, 0.3073], ["O", 0.9507, 0.3401, 0.6962], ["O", 0.1761, 0.5738, 0.7595], ["Al", 0.3824, 0.6935, 0.5595], ["Al", 0.8947, 0.2293, 0.6391], ["O", 0.0533, 0.9749, 0.4859], ["Al", 0.313, 0.3973, 0.7085], ["O", 0.051, 0.2426, 0.3804], ["O", 0.791, 0.3684, 0.7963], ["O", 0.7811, 0.0105, 0.3351], ["Al", 0.9802, 0.8544, 0.3102], ["La", 0.7473, 0.5276, 0.2889], ["O", 0.9586, 0.6229, 0.5071], ["O", 0.7495, 0.833, 0.724], ["O", 0.4564, 0.1065, 0.5841], ["O", 0.7026, 0.1706, 0.2762], ["O", 0.1427, 0.982, 0.2849], ["Al", 0.3549, 0.4823, 0.485], ["Al", 0.6862, 0.9692, 0.5809], ["La", 0.1498, 0.0268, 0.7393], ["O", 0.0056, 0.9604, 0.3671], ["Al", 0.0491, 0.3349, 0.4355], ["O", 0.5142, 0.501, 0.4693], ["Al", 0.4795, 0.3943, 0.7889], ["O", 0.7226, 0.86, 0.6228], ["O", 0.7413, 0.1281, 0.6086], ["O", 0.8126, 0.719, 0.4431], ["O", 0.9191, 0.1054, 0.6764], ["O", 0.3606, 0.7459, 0.8136], ["O", 0.5605, 0.1646, 0.738], ["Al", 0.7799, 0.3357, 0.3953], ["O", 0.0095, 0.3601, 0.5944], ["O", 0.884, 0.54, 0.7124], ["Al", 0.0842, 0.6293, 0.2843], ["Al", 0.8731, 0.3262, 0.2801], ["Al", 0.6294, 0.6422, 0.7244], ["Al", 0.6878, 0.0019, 0.2827], ["Al", 0.4939, 0.236, 0.6928], ["La", 0.2114, 0.0591, 0.5984], ["Al", 0.7058, 0.1945, 0.7802], ["O", 0.2371, 0.8888, 0.5462], ["O", 0.4497, 0.3584, 0.7214], ["Al", 0.0436, 0.5244, 0.7119], ["Al", 0.5213, 0.883, 0.8419], ["O", 0.2569, 0.3833, 0.6481], ["La", 0.2632, 0.1633, 0.3551], ["Al", 0.1358, 0.3807, 0.324], ["Al", 0.9128, 0.06, 0.3755], ["O", 0.4252, 0.3192, 0.589], ["O", 0.9882, 0.6988, 0.3133], ["O", 0.4986, 0.8823, 0.9053], ["Al", 0.3686, 0.7568, 0.3133], ["O", 0.2307, 0.733, 0.4625], ["O", 0.4714, 0.6625, 0.4014], ["O", 0.4847, 0.6815, 0.2999], ["O", 0.3036, 0.9973, 0.4011], ["Al", 0.5641, 0.1142, 0.3233], ["O", 0.4717, 0.617, 0.593], ["Al", 0.4676, 0.113, 0.4295], ["Al", 0.7802, 0.5111, 0.6592], ["O", 0.4092, 0.6645, 0.4962], ["Al", 0.5702, 0.4356, 0.4206], ["Al", 0.9485, 0.0484, 0.504], ["O", 0.0417, 0.1218, 0.5676], ["O", 0.5873, 0.3263, 0.2268], ["Al", 0.1946, 0.7354, 0.7909], ["O", 0.5669, 0.0555, 0.8192], ["O", 0.6181, 0.1697, 0.3871], ["O", 0.1945, 0.63, 0.5602], ["O", 0.8487, 0.8289, 0.8779], ["O", 0.6129, 0.5926, 0.23], ["O", 0.4428, 0.2582, 0.4202], ["Al", 0.293, 0.9738, 0.2675], ["O", 0.1811, 0.5573, 0.3129], ["Al", 0.5652, 0.2856, 0.5851], ["O", 0.2519, 0.7928, 0.2737], ["Al", 0.8924, 0.6132, 0.4442], ["O", 0.866, 0.9882, 0.4363], ["O", 0.0181, 0.9274, 0.6673], ["O", 0.937, 0.3971, 0.4264], ["Al", 0.4256, 0.9819, 0.5401], ["Al", 0.436, 0.081, 0.7902], ["Al", 0.0803, 0.29, 0.5512], ["O", 0.0129, 0.6737, 0.7942], ["O", 0.3828, 0.4731, 0.8073], ["O", 0.2624, 0.4057, 0.5411], ["O", 0.0371, 0.7596, 0.415], ["Al", 0.349, 0.5973, 0.7804], ["O", 0.9538, 0.9775, 0.7955], ["O", 0.3825, 0.0463, 0.2124], ["Al", 0.8126, 0.5511, 0.5501], ["O", 0.5129, 0.9374, 0.3106], ["O", 0.4434, 0.5946, 0.7232], ["O", 0.0001, 0.2797, 0.2846], ["O", 0.1429, 0.6128, 0.6617], ["O", 0.6872, 0.6109, 0.6633], ["Al", 0.8579, 0.9241, 0.6689], ["Al", 0.1446, 0.7262, 0.5177], ["O", 0.4973, 0.8759, 0.5661], ["O", 0.9405, 0.493, 0.2501], ["O", 0.2262, 0.4698, 0.4411], ["O", 0.6357, 0.3373, 0.6498], ["Al", 0.7833, 0.9427, 0.7787], ["O", 0.2759, 0.9227, 0.7793], ["O", 0.9016, 0.5522, 0.6076], ["H", 0.5259, 0.5329, 0.2133], ["H", 0.3869, 0.9854, 0.1877], ["H", 0.5228, 0.224, 0.2239], ["H", 0.6028, 0.3608, 0.1928], ["H", 0.9456, 0.9373, 0.8294], ["H", 0.4578, 0.7941, 0.9225], ["H", 0.7586, 0.8195, 0.8687], ["H", 0.8592, 0.8468, 0.9135]]}, "structure_after_r2scan": {"lattice_angstrom": [[11.0, 0.0, 0.0], [-5.5, 9.526, 0.0], [0.0, 0.0, 26.715]], "sites_fractional": [["Mo", 0.1802, 0.6782, 0.0598], ["S", 0.8491, 0.3462, 0.0003], ["S", 0.8467, 0.3446, 0.1175], ["Mo", 0.3471, 0.0124, 0.0588], ["S", 0.0148, 0.679, 0.0009], ["S", 0.0134, 0.6784, 0.1181], ["Mo", 0.1806, 0.1786, 0.0593], ["S", 0.8476, 0.8458, 0.0011], ["S", 0.8472, 0.8452, 0.118], ["Mo", 0.3475, 0.5123, 0.0593], ["S", 0.014, 0.1787, 0.001], ["S", 0.0142, 0.1788, 0.1181], ["Mo", 0.515, 0.8464, 0.0591], ["S", 0.1808, 0.5125, 0.001], ["S", 0.1808, 0.5116, 0.1181], ["Mo", 0.5143, 0.3457, 0.0583], ["S", 0.1801, 0.0122, 0.0006], ["S", 0.1809, 0.0121, 0.1176], ["Mo", 0.6808, 0.6787, 0.0593], ["S", 0.3465, 0.3455, 0.0006], ["S", 0.3485, 0.3456, 0.1176], ["Mo", 0.8474, 0.0125, 0.0596], ["S", 0.5141, 0.6788, 0.0009], ["S", 0.5145, 0.6796, 0.1177], ["Mo", 0.6817, 0.1789, 0.0582], ["S", 0.3458, 0.8444, 0.0014], ["S", 0.3481, 0.8458, 0.1174], ["Mo", 0.8479, 0.5119, 0.059], ["S", 0.5138, 0.1783, 0.9997], ["S", 0.5158, 0.1799, 0.1159], ["Mo", 0.0143, 0.8454, 0.0593], ["S", 0.6817, 0.5129, 0.0003], ["S", 0.681, 0.5114, 0.117], ["Mo", 0.0144, 0.3454, 0.0594], ["S", 0.682, 0.0119, 0.0005], ["S", 0.6809, 0.0136, 0.1177], ["O", 0.8011, 0.7721, 0.2893], ["O", 0.8238, 0.1238, 0.7686], ["O", 0.156, 0.2667, 0.7407], ["O", 0.6458, 0.8445, 0.8179], ["O", 0.4153, 0.2196, 0.8085], ["O", 0.8063, 0.382, 0.3337], ["O", 0.0133, 0.2353, 0.4917], ["Al", 0.3636, 0.429, 0.597], ["Al", 0.2094, 0.8212, 0.4096], ["O", 0.671, 0.8989, 0.2333], ["Al", 0.4545, 0.5594, 0.3472], ["O", 0.6884, 0.3734, 0.5423], ["Al", 0.9815, 0.2199, 0.7308], ["Al", 0.6561, 0.6817, 0.6075], ["Al", 0.3157, 0.6582, 0.4293], ["La", 0.6475, 0.7863, 0.4618], ["O", 0.7687, 0.9567, 0.5266], ["O", 0.7413, 0.6524, 0.5606], ["O", 0.3206, 0.1079, 0.6799], ["O", 0.6711, 0.5471, 0.7736], ["Al", 0.9675, 0.8879, 0.4309], ["O", 0.4859, 0.0388, 0.4821], ["Al", 0.0641, 0.5404, 0.6086], ["O", 0.7401, 0.459, 0.4264], ["O", 0.2994, 0.7542, 0.3764], ["O", 0.579, 0.5069, 0.3583], ["Al", 0.6433, 0.7481, 0.2608], ["O", 0.3007, 0.3977, 0.3331], ["Al", 0.8388, 0.5384, 0.7788], ["O", 0.412, 0.1208, 0.3072], ["O", 0.9528, 0.3415, 0.697], ["O", 0.1774, 0.5724, 0.7605], ["Al", 0.3825, 0.6929, 0.5597], ["Al", 0.8956, 0.2293, 0.64], ["O", 0.0512, 0.9748, 0.486], ["Al", 0.3139, 0.3967, 0.7089], ["O", 0.0553, 0.242, 0.3799], ["O", 0.7926, 0.3688, 0.7972], ["O", 0.7789, 0.0113, 0.3347], ["Al", 0.9787, 0.8559, 0.3094], ["La", 0.7469, 0.5305, 0.2879], ["O", 0.955, 0.6219, 0.5073], ["O", 0.7485, 0.8334, 0.7241], ["O", 0.455, 0.1024, 0.5864], ["O", 0.6993, 0.1707, 0.276], ["O", 0.1409, 0.9827, 0.284], ["Al", 0.3547, 0.4849, 0.4848], ["Al", 0.6865, 0.9686, 0.5809], ["La", 0.1476, 0.0207, 0.7403], ["O", 0.0026, 0.9608, 0.3661], ["Al", 0.0473, 0.3292, 0.4358], ["O", 0.515, 0.5071, 0.4686], ["Al", 0.4808, 0.3946, 0.7903], ["O", 0.7238, 0.8599, 0.6226], ["O", 0.743, 0.1269, 0.6092], ["O", 0.8068, 0.7245, 0.4436], ["O", 0.9194, 0.1056, 0.6778], ["O", 0.3604, 0.7449, 0.8149], ["O", 0.5625, 0.1649, 0.7388], ["Al", 0.7749, 0.3347, 0.396], ["O", 0.0119, 0.36, 0.5959], ["O", 0.8812, 0.538, 0.7132], ["Al", 0.0827, 0.6301, 0.2848], ["Al", 0.8691, 0.3263, 0.2811], ["Al", 0.6291, 0.6423, 0.7257], ["Al", 0.6837, 0.0021, 0.2825], ["Al", 0.4939, 0.2364, 0.6943], ["La", 0.2088, 0.0544, 0.5999], ["Al", 0.7078, 0.195, 0.781], ["O", 0.2354, 0.8871, 0.5468], ["O", 0.4509, 0.3595, 0.7229], ["Al", 0.0429, 0.5261, 0.7135], ["Al", 0.5227, 0.882, 0.8421], ["O", 0.2598, 0.3848, 0.6484], ["La", 0.2605, 0.1645, 0.3542], ["Al", 0.1348, 0.3815, 0.3239], ["Al", 0.9126, 0.0624, 0.3743], ["O", 0.4208, 0.3139, 0.5883], ["O", 0.9865, 0.7004, 0.3131], ["O", 0.5053, 0.8816, 0.9057], ["Al", 0.3659, 0.7583, 0.3139], ["O", 0.2236, 0.7305, 0.4627], ["O", 0.4624, 0.6615, 0.3998], ["O", 0.4823, 0.6836, 0.2993], ["O", 0.2981, 0.9993, 0.4024], ["Al", 0.5622, 0.116, 0.3238], ["O", 0.4731, 0.6168, 0.5927], ["Al", 0.4625, 0.1151, 0.4302], ["Al", 0.7785, 0.5098, 0.6598], ["O", 0.4059, 0.6661, 0.4958], ["Al", 0.5697, 0.4399, 0.4202], ["Al", 0.9484, 0.0483, 0.5055], ["O", 0.0415, 0.1214, 0.5689], ["O", 0.579, 0.3269, 0.2277], ["Al", 0.197, 0.7349, 0.7914], ["O", 0.5695, 0.0552, 0.8198], ["O", 0.6127, 0.169, 0.3879], ["O", 0.1941, 0.6296, 0.5611], ["O", 0.8253, 0.781, 0.8711], ["O", 0.6065, 0.5918, 0.2296], ["O", 0.4415, 0.2624, 0.4198], ["Al", 0.2912, 0.9741, 0.2673], ["O", 0.1797, 0.5582, 0.3137], ["Al", 0.562, 0.282, 0.5858], ["O", 0.2496, 0.7928, 0.2737], ["Al", 0.8862, 0.6196, 0.4456], ["O", 0.8674, 0.9943, 0.4355], ["O", 0.0162, 0.9255, 0.6682], ["O", 0.9289, 0.3814, 0.4256], ["Al", 0.424, 0.981, 0.5411], ["Al", 0.4386, 0.0814, 0.7913], ["Al", 0.0821, 0.2903, 0.5522], ["O", 0.0152, 0.673, 0.7935], ["O", 0.3858, 0.4744, 0.8096], ["O", 0.2633, 0.4082, 0.5413], ["O", 0.0313, 0.7614, 0.4154], ["Al", 0.3499, 0.5961, 0.782], ["O", 0.9501, 0.9713, 0.7967], ["O", 0.3809, 0.0441, 0.212], ["Al", 0.8111, 0.5445, 0.5512], ["O", 0.5106, 0.9384, 0.3115], ["O", 0.443, 0.594, 0.7247], ["O", 0.9967, 0.2808, 0.2855], ["O", 0.1405, 0.6171, 0.6632], ["O", 0.6859, 0.61, 0.6648], ["Al", 0.8569, 0.9243, 0.6692], ["Al", 0.1411, 0.7239, 0.5186], ["O", 0.4975, 0.8755, 0.5659], ["O", 0.9381, 0.4933, 0.2512], ["O", 0.2228, 0.4685, 0.4414], ["O", 0.6325, 0.3369, 0.6503], ["Al", 0.7822, 0.9419, 0.779], ["O", 0.2781, 0.9226, 0.7805], ["O", 0.9005, 0.5467, 0.6086], ["H", 0.514, 0.5283, 0.2172], ["H", 0.3924, 0.982, 0.1897], ["H", 0.5198, 0.224, 0.2241], ["H", 0.5862, 0.3635, 0.1943], ["H", 0.9365, 0.9136, 0.8268], ["H", 0.4657, 0.7932, 0.9228], ["H", 0.741, 0.7837, 0.8614], ["H", 0.8364, 0.8007, 0.9066]]}, "definitions": "The barrier for holes is the channel's valence edge less the insulator's, and that for electrons is the insulator's conduction edge less the channel's. By our own rule, the glass's valence edge passes over one filled level for every 20 anions, which in oxides usually puts it 0.2 to 0.7 eV under the highest, and with nitrogen can put it further. Its conduction edge passes over up to as many empty levels that are spread over fewer than ten atoms.", "run_times": ["r²SCAN and HSE06 on the channel in our DFT code, 2 runs (3 to 12 atoms): 8 to 30 s each on 16 vCPUs (AMD EPYC, Intel Xeon).", "melt, quench and vibrations of the glass with PET-MAD, 6 runs (120 atoms): 2,777 to 2,895 s each on 4 vCPUs (AMD EPYC).", "r²SCAN relaxation of the glass in our DFT code, 6 runs (120 atoms): 106 to 367 s each on 16 vCPUs (AMD EPYC, Intel Xeon).", "levels of the glass in our DFT code, once with HSE06 and twice with dielectric-dependent PBE0, 6 runs (120 atoms): 172 to 497 s each on 16 vCPUs (AMD EPYC, Intel Xeon).", "melt and quench of the film with PET-MAD, 16 runs (142 atoms): 2,081 to 4,354 s each on 4 vCPUs (AMD EPYC).", "relaxation of the sheet on the film with PET-MAD and D3, 16 runs (178 atoms): 449 to 817 s each on 4 vCPUs (AMD EPYC).", "r²SCAN+rVV10 relaxation of the stack in our DFT code, 16 runs (178 atoms): 58 to 168 s each on 16 vCPUs (AMD EPYC, Intel Xeon)."]}